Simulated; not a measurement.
{"formula": "Mg3Ni4P4", "space_group": "Immm", "property": "electric field gradients and quadrupole couplings", "method": {"name": "r²SCAN", "program": "our DFT code", "known_error": "In our tests on 74 crystals, 83 quadrupole couplings of various elements lay typically 10% from the measured ones, and within 25% four times in five, though small ones can be far off."}, "notes": ["The gradients are for atoms at rest. Vzz is the tensor's principal value of largest size. A coupling is the size of eQVzz/h, for the isotope's tabulated quadrupole moment Q (Stone, IAEA, INDC(NDS)-0833, 2021). A site's number counts its element's sites in the structure's order.", "The gradient at Ni is less sure than the known error says. In our repeats of gradients over 0.3 × 10²¹ V/m² that passed our other checks, our DFT code's and VASP's sizes differed by over a quarter at 17 of 48 sites of Ni and 12 of 44 of Ir, against 4% of all others."], "caution": "Some of these results are doubtful; see the notes after them.", "values": {"sites": {"Mg1": {"Vzz_1e21_V_per_m2": -0.21, "asymmetry": 0.1, "Vzz_axis": "along c (towards a neighbouring P)", "isotope": "25Mg", "quadrupole_coupling_size_MHz": 1.03, "highest_NQR_line_MHz": 0.308}, "Mg2": {"Vzz_1e21_V_per_m2": -0.27, "asymmetry": 0.39, "Vzz_axis": "along a", "isotope": "25Mg", "quadrupole_coupling_size_MHz": 1.31, "highest_NQR_line_MHz": 0.382}, "Ni": {"Vzz_1e21_V_per_m2": 3.4, "asymmetry": 0.7, "isotope": "61Ni", "quadrupole_coupling_size_MHz": 13.3, "highest_NQR_line_MHz": 7.19}, "P1": {"Vzz_1e21_V_per_m2": 8.48, "asymmetry": 0.07}, "P2": {"Vzz_1e21_V_per_m2": 0.46, "asymmetry": 0.63}}}, "structure": {"cell": {"a": 3.756, "b": 6.306, "c": 12.215}, "sites": [["Mg", "2a", 0, 0, 0], ["Mg", "4j", 0.5, 0, 0.3759], ["Ni", "8l", 0, 0.301, 0.3252], ["P", "4h", 0, 0.1908, 0.5], ["P", "4i", 0, 0, 0.2227]], "relaxed_in": "r²SCAN", "starting_structure": "a calculated one from the Alexandria database"}, "ground_state": {"method": "r²SCAN", "program": "our DFT code", "energy_above_hull_meV_per_atom": 48, "magnetic_order": "none"}, "notes_on_the_results": {"notes": ["At Ni, P1 and P2, a coarser mesh of k-points may change the gradient by up to a quarter, or by 0.04 × 10²¹ V/m² where it is small."]}, "run_times": {"this_property": ["Our DFT code, r²SCAN single point with electric field gradients (11 atoms, 1,296 k-points): 11 s on 16 vCPUs (AMD EPYC).", "Our DFT code, r²SCAN single point with electric field gradients (11 atoms, 648 k-points): 22 s on 4 vCPUs (AMD EPYC).", "Together these used 4.4 vCPU-minutes."]}}